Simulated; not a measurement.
{"formula": "YTiO3", "space_group": "Pnma", "property": "the elastic constants, and the bulk, shear and Young's moduli", "method": {"name": "small strains, starting from the crystal as relaxed in r²SCAN", "program": "our DFT code", "run_in": "r²SCAN", "as_run": ["Our DFT code strained the relaxed crystal, in r²SCAN."], "in_general": "The cell is strained slightly along each independent direction, its atoms are relaxed, and the elastic constants are read from the stresses, in the ground state's own method and magnetic order. The moduli are Hill's means for a dense polycrystal at 0 K. They say how a perfect crystal gives at first, and nothing of when it yields or breaks. Our DFT code, VASP or ABINIT gives the forces and stresses, and our own scripts fit the constants to them. Outside our DFT code they also relax the atoms, and they correct VASP's stress for its cutoff."}, "notes": ["Our DFT code strained the relaxed crystal, in r²SCAN."], "values": {"bulk_modulus_in_GPa": 194, "shear_modulus_in_GPa": 84, "Young's_modulus_in_GPa": 219}, "structure": {"cell": {"a": 5.708, "b": 7.597, "c": 5.305}, "sites": [["Y", "4c", 0.0752, 0.25, 0.4761], ["Ti", "4a", 0, 0, 0], ["O", "4c", 0.4567, 0.25, 0.6227], ["O", "8d", 0.1925, 0.5573, 0.6904]], "relaxed_in": "r²SCAN", "starting_structure": "a measured one from the Crystallography Open Database"}, "notes_on_the_results": {"notes": ["Elastic constants in GPa (atoms relaxed under strains of about 1%, x along a and y in the plane of a and b): C₁₁ = 320, C₁₂ = 152, C₁₃ = 163, C₂₂ = 294, C₂₃ = 111, C₃₃ = 296, C₄₄ = 75.1, C₅₅ = 85.9, C₆₆ = 99.9.", "A polycrystal, by Hill's mean: bulk modulus 194 GPa, shear modulus 83.5 GPa, Young's modulus 219 GPa, Poisson's ratio 0.31."]}, "run_times": {"this_calculation": ["Our DFT code, r²SCAN relaxation in a fixed cell for the elastic constants, 7 runs (20 atoms, 1,404 k-points, spin-polarised): from 2.9 min (2 steps) to 12 min (5 steps) on 16 vCPUs, summing to 54 min."]}}